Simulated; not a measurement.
{"subject": "A step of wet etching: the Si–Si bond of Si(NH₂)₃–SiH₃, attacked in water by HF₂⁻, with 3 further water molecules", "context": "The cluster is a free molecule that stands for one site of silicon-rich nitride, with no lattice to hold it. The etchant is met in buffered and dilute HF. Clusters and etchants are crossed systematically, so this needn't be a workable etch, and one step's rate isn't a film's etch rate.", "cluster_smiles": "N[Si:1](N)(N)[SiH3:2]", "etchant_smiles": "[F-:3].F", "numbered_atoms": "1 is the centre, 2 leaves it, and 3 or an atom like it attacks. Protons on N, O, S and halogens are free to move, so the names are of the starting forms.", "total_charge": -1, "method": {"search": "A learned potential (OrbMol-v2), with a correction for the solvent that we fitted to DFT, searched at random for the complexes, intermediates and saddles, with protons passing directly or by way of the other molecules. It kept only paths on which the named etchant breaks the named bond, though a water may bind the centre too, and which leave the cluster's other bonds whole. So an attack by another of the molecules, on another bond or on a capping group may be faster. Most of that search ran on a quicker network that we taught to copy the potential, which then refined the lowest. All structures are closed shells, so no path by way of radicals, or of the solid's own electrons and holes, was searched.", "structures_and_vibrations": "B3LYP-D4 in PySCF, in a C-PCM continuum of water with SMD's radii (but at least 2 Å for metals), then converged the lowest candidates, followed each saddle downhill to both its ends by relaxations in short steps, and gave the vibrations, by differences of its forces. Its basis is def2-SVP on H to F, and def2-TZVP on heavier atoms without the main groups' f functions, with diffuse functions on N, chalcogens and halogens. Every structure, vibration and energy here is from DFT or beyond. ", "energies": "Final energies are single points by PySCF, in the def2-TZVPD basis with density fitting, in SMD's continuum of water at 25 °C, with SMD18's radii for Br and I and at least 2 Å for each metal. Elements past Kr have def2's scalar-relativistic core potentials, and there is no other relativity, no spin–orbit coupling and no counterpoise correction. The second continuum is C-PCM, with 1.2 times the van der Waals radii (1.32 Å for H, and at least 2.4 Å for metals) and no surface tensions. The values in a vacuum are on the same structures. There most ions with two or more negative charges don't bind their last electrons, which only the basis holds in. CCSD(T) is a composite estimate of its basis limit in a vacuum, with ωB97M-V's solvation energy added: Hartree–Fock in quadruple zeta, MP2's correlation extrapolated from triple and quadruple zeta (both by PySCF), and Psi4's DLPNO-CCSD(T) less its local MP2 in triple zeta, with its normal cut-offs, but for a tight one on pairs and looser ones on triples. The bases are jun-cc-pV(n+d)Z for H, B to F and Al to Cl, cc-pwCVnZ for the d block, and aug-cc-pwCVnZ less its highest diffuse shell for the heavier p block, with core potentials from Cu on. The d block's outer cores and the heavier p block's d shells are correlated, and other cores are frozen. On 14 small reactions of ours, the local approximation was 0.014 eV (0.6% of their mean size) from canonical CCSD(T) on average, and at most 0.04 eV (3%), and bound every complex a little too weakly.", "charges_and_bond_orders": "Charges, Wiberg's bond orders (both in intrinsic atomic orbitals) and frontier levels are ωB97M-V's in SMD. Atoms are numbered by their lines in that point's own structure, and angles are in degrees.", "free_energies": "A free energy adds to each method's energy the zero-point and thermal terms of a rigid rotor and harmonic oscillator, with Grimme's free-rotor entropy for soft modes, at 1 mol/L. Each state is the lowest arrangement that was found for it, with no symmetry number or entropy of conformers, so values are for one bond. Changes of conformer and of hydrogen bonds, the moves of protons away from an intermediate's centre or within the reactants' and products' complexes, and a metal's uptake of water are all taken to be fast.", "barriers_and_rates": "The barrier is the largest rise in free energy along the path, from the separate reactants, their complex, or any intermediate that is reached before that rise's top. B3LYP-D4, with estimated thermal terms, judges which minima off the path are so reached. But where such a minimum seemed deep enough to raise the barrier, and its way in lay within about 30 kJ/mol of that top, ωB97M-V at 25 °C settles it for all methods. Every method's barrier is along the path that is lowest by ωB97M-V, which needn't be its own lowest. Rates are Eyring's, with no tunnelling or recrossing. The continuum is that of pure water at 25 °C at every temperature, which is a rough stand-in for a hot or concentrated bath, and its own entropy is counted in the energy. Bringing molecules together costs a gas's entropy here, so a barrier from the separate reactants probably grows too fast with temperature, by roughly 15 kJ/mol in 100 K, and these rates give no reliable activation energy."}, "known_errors": "These calculations missed their check against measurements, in every method. On 31 measured rates of molecules in water, ωB97M-V's barriers are 13 kJ/mol (17%) off on average, which is over a hundredfold in rate. It orders 49 of 53 clearly different pairs of molecules' rates rightly, but its differences are about as far off as the measured ones are large. Against 19 etch rates of Si, Ge and their compounds, each taken as one site's barrier, it's 27 kJ/mol (30%) off, and orders only 16 of 21 clear pairs rightly, so it doesn't predict selectivities. Its 22 activation energies are 30 kJ/mol (51%) too low on average. No molecule tested an oxidation, fluoride's attack on Si, or any bond of Si or Ge but Si–O, and nothing tested HfO₂, ZrO₂, a low-k film or any III–V compound but AlN. For Si–Si and Si–H bonds, ωB97M-V's barriers are 4 kJ/mol (5%) off on average against five etch rates of silicon, in baths with no oxidant. In our own tests, three new searches in place of the one, with an earlier and less thorough way of following them up, moved 102 barriers by 4 kJ/mol (6%) on average, 13 of them by over 10, and by at most 26. Converging and vibrating the structures again in a triple-zeta basis on every atom moved 21 smaller cases' barriers by 1.2 kJ/mol (1.4%) on average, and by at most 4. The forces leave out the grid's response. Adding it, on a finer grid, moved 34 structures' free energies by 0.3 kJ/mol on average (0.4% of a typical barrier), and by at most 3.", "separate_reactants": {"about": "The zero of every level is the cluster alone at 1 mol/L, and the etchant together with its waters at 1 mol/L, each in the continuum. The etchant's waters are arranged as in a further search, for forms with fewer hydrogen bonds, whose softer vibrations lower the free energy. ", "cluster": {"centre": "Si2", "centre's_charge": 1.4, "centre's_neighbours": [{"atoms": "Si2–Si5", "group": "SiH₃, which leaves", "length_ang": 2.356, "bond_order": 0.89, "charge": 0.28}, {"atoms": "Si2–N1", "group": "NH₂", "length_ang": 1.723, "bond_order": 0.83, "charge": -1.05, "hydrogen_bonds_accepted": 0, "angle_from_the_leaving_atom": 105}, {"atoms": "Si2–N3", "group": "NH₂", "length_ang": 1.723, "bond_order": 0.83, "charge": -1.05, "hydrogen_bonds_accepted": 0, "angle_from_the_leaving_atom": 107}, {"atoms": "Si2–N4", "group": "NH₂", "length_ang": 1.727, "bond_order": 0.79, "charge": -1.05, "hydrogen_bonds_accepted": 0, "angle_from_the_leaving_atom": 116}], "highest_filled_eV": -9.046, "lowest_empty_eV": 1.002, "imaginary_modes_counted_as_real_per_cm": ["25i"]}, "etchant_with_its_waters": {"molecules": "HF₂⁻ + 3 H₂O", "highest_filled_eV": -11.33, "imaginary_modes_counted_as_real_per_cm": ["52i"]}}, "mechanism": "associative: the centre takes a new group, and the bond breaks afterwards", "lowest_path_found": [{"point": "the reactants' complex", "molecules": "Si₂H₁₀N₃⁺ + 2 F⁻ + 3 H₂O", "free_energy_at_25_C_kJ_per_mol": {"ωB97M-V": 35.5, "PBE0-D3(BJ)": 25.1, "r²SCAN-D4": 21.4, "LC-ωPBE-D3(BJ)": 31.6, "CCSD(T)": 42.6, "ωB97M-V in C-PCM": 44.5}, "energy_without_thermal_terms_by_ωB97M-V_kJ_per_mol": -51.8, "centre": "Si2", "centre's_charge": 1.37, "centre's_neighbours": [{"atoms": "Si2–Si5", "group": "SiH₃, which leaves", "length_ang": 2.348, "bond_order": 0.92, "charge": 0.34}, {"atoms": "Si2–N1", "group": "NH₂", "length_ang": 1.695, "bond_order": 0.92, "charge": -1.03, "hydrogen_bonds_accepted": 0, "angle_from_the_leaving_atom": 110}, {"atoms": "Si2–N3", "group": "NH₂", "length_ang": 1.718, "bond_order": 0.83, "charge": -1.02, "hydrogen_bonds_accepted": 1, "angle_from_the_leaving_atom": 118}, {"atoms": "Si2–N4", "group": "NH₃", "length_ang": 1.829, "bond_order": 0.59, "charge": -0.83, "hydrogen_bonds_accepted": 0, "angle_from_the_leaving_atom": 106}]}, {"point": "saddle 1", "what": "Between the two ends of its descents, Si2–F6 forms.", "unstable_mode_per_cm": "110i", "that_mode_mostly_changes": ["Si2–F6"], "free_energy_at_25_C_kJ_per_mol": {"ωB97M-V": 39.8, "PBE0-D3(BJ)": 41.7, "r²SCAN-D4": 30.7, "LC-ωPBE-D3(BJ)": 41.0, "CCSD(T)": 50.1, "ωB97M-V in C-PCM": 53.8}, "energy_without_thermal_terms_by_ωB97M-V_kJ_per_mol": -53.2, "centre": "Si2", "centre's_charge": 1.36, "centre's_neighbours": [{"atoms": "Si2–Si5", "group": "SiH₃, which leaves", "length_ang": 2.333, "bond_order": 0.92, "charge": 0.35}, {"atoms": "Si2–N1", "group": "NH₂", "length_ang": 1.762, "bond_order": 0.74, "charge": -1.02, "hydrogen_bonds_accepted": 1, "angle_from_the_leaving_atom": 113}, {"atoms": "Si2–N3", "group": "NH₃", "length_ang": 1.856, "bond_order": 0.57, "charge": -0.79, "hydrogen_bonds_accepted": 0, "angle_from_the_leaving_atom": 109}, {"atoms": "Si2–N4", "group": "NH₂", "length_ang": 1.699, "bond_order": 0.9, "charge": -1.01, "hydrogen_bonds_accepted": 0, "angle_from_the_leaving_atom": 118}, {"atoms": "Si2–F6", "group": "F", "length_ang": 2.342, "bond_order": 0.15, "charge": -0.69, "hydrogen_bonds_accepted": 2, "angle_from_the_leaving_atom": 75}]}, {"point": "intermediate 1", "what": "an adduct", "molecules": "Si₂H₁₀N₃F + F⁻ + 3 H₂O", "free_energy_at_25_C_kJ_per_mol": {"ωB97M-V": -13.1, "PBE0-D3(BJ)": -12.4, "r²SCAN-D4": -22.0, "LC-ωPBE-D3(BJ)": -9.8, "CCSD(T)": -7.2, "ωB97M-V in C-PCM": -5.6}, "energy_without_thermal_terms_by_ωB97M-V_kJ_per_mol": -112.5, "centre": "Si2", "centre's_charge": 1.44, "centre's_neighbours": [{"atoms": "Si2–Si5", "group": "SiH₃, which leaves", "length_ang": 2.357, "bond_order": 0.88, "charge": 0.27}, {"atoms": "Si2–N1", "group": "NH₂", "length_ang": 1.75, "bond_order": 0.76, "charge": -1.01, "hydrogen_bonds_accepted": 1, "angle_from_the_leaving_atom": 121}, {"atoms": "Si2–N3", "group": "NH₂", "length_ang": 1.748, "bond_order": 0.77, "charge": -1.01, "hydrogen_bonds_accepted": 1, "angle_from_the_leaving_atom": 118}, {"atoms": "Si2–N4", "group": "NH₃", "length_ang": 2.041, "bond_order": 0.41, "charge": -0.78, "hydrogen_bonds_accepted": 0, "angle_from_the_leaving_atom": 92}, {"atoms": "Si2–F7", "group": "F", "length_ang": 1.74, "bond_order": 0.46, "charge": -0.66, "hydrogen_bonds_accepted": 0, "angle_from_the_leaving_atom": 89}]}, {"point": "saddle 2", "what": "Between the two ends of its descents, Si2–F6 forms.", "unstable_mode_per_cm": "123i", "that_mode_mostly_changes": ["Si2–F6"], "free_energy_at_25_C_kJ_per_mol": {"ωB97M-V": 49.0, "PBE0-D3(BJ)": 57.0, "r²SCAN-D4": 42.3, "LC-ωPBE-D3(BJ)": 57.3, "CCSD(T)": 63.2, "ωB97M-V in C-PCM": 58.4}, "energy_without_thermal_terms_by_ωB97M-V_kJ_per_mol": -48.9, "centre": "Si2", "centre's_charge": 1.43, "centre's_neighbours": [{"atoms": "Si2–Si5", "group": "SiH₃, which leaves", "length_ang": 2.362, "bond_order": 0.88, "charge": 0.3}, {"atoms": "Si2–N1", "group": "NH₃", "length_ang": 2.031, "bond_order": 0.4, "charge": -0.76, "hydrogen_bonds_accepted": 0, "angle_from_the_leaving_atom": 90}, {"atoms": "Si2–N3", "group": "NH₂", "length_ang": 1.788, "bond_order": 0.71, "charge": -0.98, "hydrogen_bonds_accepted": 1, "angle_from_the_leaving_atom": 155}, {"atoms": "Si2–N4", "group": "NH₂", "length_ang": 1.798, "bond_order": 0.69, "charge": -0.99, "hydrogen_bonds_accepted": 1, "angle_from_the_leaving_atom": 104}, {"atoms": "Si2–F6", "group": "F", "length_ang": 2.342, "bond_order": 0.16, "charge": -0.73, "hydrogen_bonds_accepted": 1, "angle_from_the_leaving_atom": 72}, {"atoms": "Si2–F7", "group": "F", "length_ang": 1.765, "bond_order": 0.45, "charge": -0.65, "hydrogen_bonds_accepted": 1, "angle_from_the_leaving_atom": 88}]}, {"point": "intermediate 2", "what": "an adduct", "molecules": "Si₂H₁₀N₃F₂⁻ + 3 H₂O", "free_energy_at_25_C_kJ_per_mol": {"ωB97M-V": 14.6, "PBE0-D3(BJ)": 21.0, "r²SCAN-D4": 2.6, "LC-ωPBE-D3(BJ)": 26.1, "CCSD(T)": 23.0, "ωB97M-V in C-PCM": 20.9}, "energy_without_thermal_terms_by_ωB97M-V_kJ_per_mol": -87.5, "centre": "Si2", "centre's_charge": 1.52, "centre's_neighbours": [{"atoms": "Si2–Si5", "group": "SiH₃, which leaves", "length_ang": 2.422, "bond_order": 0.78, "charge": 0.17}, {"atoms": "Si2–N1", "group": "NH₂", "length_ang": 1.84, "bond_order": 0.62, "charge": -1.0, "hydrogen_bonds_accepted": 1, "angle_from_the_leaving_atom": 98}, {"atoms": "Si2–N3", "group": "NH₃", "length_ang": 2.019, "bond_order": 0.4, "charge": -0.74, "hydrogen_bonds_accepted": 0, "angle_from_the_leaving_atom": 171}, {"atoms": "Si2–N4", "group": "NH₂", "length_ang": 1.853, "bond_order": 0.6, "charge": -0.97, "hydrogen_bonds_accepted": 1, "angle_from_the_leaving_atom": 94}, {"atoms": "Si2–F6", "group": "F", "length_ang": 1.754, "bond_order": 0.46, "charge": -0.67, "hydrogen_bonds_accepted": 0, "angle_from_the_leaving_atom": 91}, {"atoms": "Si2–F7", "group": "F", "length_ang": 1.784, "bond_order": 0.43, "charge": -0.64, "hydrogen_bonds_accepted": 1, "angle_from_the_leaving_atom": 92}]}, {"point": "saddle 3", "what": "Between the two ends of its descents, Si2–Si5 breaks.", "unstable_mode_per_cm": "133i", "that_mode_mostly_changes": ["Si2–Si5"], "free_energy_at_25_C_kJ_per_mol": {"ωB97M-V": 36.6, "PBE0-D3(BJ)": 44.9, "r²SCAN-D4": 32.0, "LC-ωPBE-D3(BJ)": 62.0, "CCSD(T)": 49.3, "ωB97M-V in C-PCM": 38.1}, "energy_without_thermal_terms_by_ωB97M-V_kJ_per_mol": -56.6, "centre": "Si2", "centre's_charge": 1.79, "centre's_neighbours": [{"atoms": "Si2–Si5", "group": "SiH₃, which leaves", "length_ang": 3.192, "bond_order": 0.24, "charge": -0.26}, {"atoms": "Si2–N1", "group": "NH₃", "length_ang": 1.954, "bond_order": 0.45, "charge": -0.76, "hydrogen_bonds_accepted": 0, "angle_from_the_leaving_atom": 83}, {"atoms": "Si2–N3", "group": "NH₂", "length_ang": 1.776, "bond_order": 0.69, "charge": -1.0, "hydrogen_bonds_accepted": 1, "angle_from_the_leaving_atom": 175}, {"atoms": "Si2–N4", "group": "NH₂", "length_ang": 1.789, "bond_order": 0.69, "charge": -0.99, "hydrogen_bonds_accepted": 1, "angle_from_the_leaving_atom": 83}, {"atoms": "Si2–F6", "group": "F", "length_ang": 1.7, "bond_order": 0.52, "charge": -0.63, "hydrogen_bonds_accepted": 0, "angle_from_the_leaving_atom": 80}, {"atoms": "Si2–F7", "group": "F", "length_ang": 1.689, "bond_order": 0.53, "charge": -0.63, "hydrogen_bonds_accepted": 0, "angle_from_the_leaving_atom": 79}]}, {"point": "intermediate 3", "what": "an intermediate with the bond broken and a new group on the centre", "molecules": "SiH₇N₃F₂ + SiH₃⁻ + 3 H₂O", "free_energy_at_25_C_kJ_per_mol": {"ωB97M-V": -30.2, "PBE0-D3(BJ)": -21.3, "r²SCAN-D4": -34.8, "LC-ωPBE-D3(BJ)": -5.9, "CCSD(T)": -22.5, "ωB97M-V in C-PCM": -29.1}, "energy_without_thermal_terms_by_ωB97M-V_kJ_per_mol": -118.7, "centre": "Si2", "centre's_charge": 1.86, "centre's_neighbours": [{"atoms": "Si2–Si5", "group": "SiH₃, which leaves", "length_ang": 5.142, "bond_order": 0, "charge": -0.32}, {"atoms": "Si2–N1", "group": "NH₂", "length_ang": 1.711, "bond_order": 0.82, "charge": -1.04, "hydrogen_bonds_accepted": 0, "angle_from_the_leaving_atom": 32}, {"atoms": "Si2–N3", "group": "NH₂", "length_ang": 1.745, "bond_order": 0.73, "charge": -1.02, "hydrogen_bonds_accepted": 1, "angle_from_the_leaving_atom": 112}, {"atoms": "Si2–N4", "group": "NH₃", "length_ang": 1.984, "bond_order": 0.42, "charge": -0.78, "hydrogen_bonds_accepted": 0, "angle_from_the_leaving_atom": 58}, {"atoms": "Si2–F6", "group": "F", "length_ang": 1.656, "bond_order": 0.56, "charge": -0.61, "hydrogen_bonds_accepted": 0, "angle_from_the_leaving_atom": 118}, {"atoms": "Si2–F7", "group": "F", "length_ang": 1.702, "bond_order": 0.51, "charge": -0.65, "hydrogen_bonds_accepted": 0, "angle_from_the_leaving_atom": 123}], "imaginary_modes_counted_as_real_per_cm": ["29i"]}, {"point": "saddle 4", "what": "Between the two ends of its descents, H22 moves from O8 to Si5.", "unstable_mode_per_cm": "1352i", "that_mode_mostly_changes": ["O8–H22", "Si5–H22"], "free_energy_at_25_C_kJ_per_mol": {"ωB97M-V": -1.8, "PBE0-D3(BJ)": 4.0, "r²SCAN-D4": -18.2, "LC-ωPBE-D3(BJ)": 16.7, "CCSD(T)": 7.0, "ωB97M-V in C-PCM": -2.6}, "energy_without_thermal_terms_by_ωB97M-V_kJ_per_mol": -75.7, "centre": "Si2", "centre's_charge": 1.85, "centre's_neighbours": [{"atoms": "Si2–Si5", "group": "SiH₃, which leaves", "length_ang": 4.638, "bond_order": 0, "charge": 0.04}, {"atoms": "Si2–N1", "group": "NH₂", "length_ang": 1.739, "bond_order": 0.75, "charge": -1.02, "hydrogen_bonds_accepted": 1, "angle_from_the_leaving_atom": 50}, {"atoms": "Si2–N3", "group": "NH₃", "length_ang": 1.974, "bond_order": 0.43, "charge": -0.79, "hydrogen_bonds_accepted": 0, "angle_from_the_leaving_atom": 82}, {"atoms": "Si2–N4", "group": "NH₂", "length_ang": 1.713, "bond_order": 0.83, "charge": -1.05, "hydrogen_bonds_accepted": 0, "angle_from_the_leaving_atom": 170}, {"atoms": "Si2–F6", "group": "F", "length_ang": 1.708, "bond_order": 0.5, "charge": -0.66, "hydrogen_bonds_accepted": 0, "angle_from_the_leaving_atom": 98}, {"atoms": "Si2–F7", "group": "F", "length_ang": 1.659, "bond_order": 0.56, "charge": -0.62, "hydrogen_bonds_accepted": 0, "angle_from_the_leaving_atom": 66}], "other_changing_bonds": [{"atoms": "Si5–H22", "length_ang": 1.801, "bond_order": 0.61}, {"atoms": "O8–H22", "length_ang": 1.296, "bond_order": 0.35}]}, {"point": "the products' complex", "molecules": "SiH₈N₃OF + SiH₄ + F⁻ + 2 H₂O", "free_energy_at_25_C_kJ_per_mol": {"ωB97M-V": -123.4, "PBE0-D3(BJ)": -99.7, "r²SCAN-D4": -121.9, "LC-ωPBE-D3(BJ)": -111.2, "CCSD(T)": -115.2, "ωB97M-V in C-PCM": -113.6}, "energy_without_thermal_terms_by_ωB97M-V_kJ_per_mol": -210.1, "centre": "Si2", "centre's_charge": 1.8, "centre's_neighbours": [{"atoms": "Si2–Si5", "group": "SiH₄, which leaves", "length_ang": 4.187, "bond_order": 0, "charge": 0.57}, {"atoms": "Si2–N1", "group": "NH₂", "length_ang": 1.752, "bond_order": 0.72, "charge": -1.01, "hydrogen_bonds_accepted": 1}, {"atoms": "Si2–N3", "group": "NH₂", "length_ang": 1.723, "bond_order": 0.8, "charge": -1.04, "hydrogen_bonds_accepted": 0}, {"atoms": "Si2–N4", "group": "NH₃", "length_ang": 1.975, "bond_order": 0.42, "charge": -0.78, "hydrogen_bonds_accepted": 0}, {"atoms": "Si2–F7", "group": "F", "length_ang": 1.726, "bond_order": 0.48, "charge": -0.66, "hydrogen_bonds_accepted": 0}, {"atoms": "Si2–O8", "group": "OH", "length_ang": 1.692, "bond_order": 0.68, "charge": -0.93, "hydrogen_bonds_accepted": 0}]}], "another_path": {"mechanism": "associative: the centre takes a new group, and the bond breaks afterwards", "points": ["the reactants' complex", {"point": "saddle 5", "what": "Between the two ends of its descents, Si2–O8 forms and H21 moves from O8 to F6.", "unstable_mode_per_cm": "77i", "that_mode_mostly_changes": ["Si2–O8"], "free_energy_at_25_C_kJ_per_mol": {"ωB97M-V": 67.0, "PBE0-D3(BJ)": 63.5, "r²SCAN-D4": 58.9, "LC-ωPBE-D3(BJ)": 63.9, "CCSD(T)": 77.9, "ωB97M-V in C-PCM": 74.4}, "energy_without_thermal_terms_by_ωB97M-V_kJ_per_mol": -20.6, "centre": "Si2", "centre's_charge": 1.36, "centre's_neighbours": [{"atoms": "Si2–Si5", "group": "SiH₃, which leaves", "length_ang": 2.338, "bond_order": 0.92, "charge": 0.33}, {"atoms": "Si2–N1", "group": "NH₂", "length_ang": 1.712, "bond_order": 0.84, "charge": -1.04, "hydrogen_bonds_accepted": 0, "angle_from_the_leaving_atom": 120}, {"atoms": "Si2–N3", "group": "NH₃", "length_ang": 1.879, "bond_order": 0.57, "charge": -0.79, "hydrogen_bonds_accepted": 0, "angle_from_the_leaving_atom": 103}, {"atoms": "Si2–N4", "group": "NH₂", "length_ang": 1.723, "bond_order": 0.83, "charge": -1.02, "hydrogen_bonds_accepted": 1, "angle_from_the_leaving_atom": 112}, {"atoms": "Si2–O8", "group": "OH₂", "length_ang": 2.51, "bond_order": 0.14, "charge": -0.81, "hydrogen_bonds_accepted": 0, "angle_from_the_leaving_atom": 79}], "other_changing_bonds": [{"atoms": "F6–H21", "length_ang": 1.437, "bond_order": 0.2}, {"atoms": "O8–H21", "length_ang": 1.032, "bond_order": 0.65}]}, {"point": "intermediate 4", "what": "an adduct", "molecules": "Si₂H₁₁N₃O + HF + F⁻ + 2 H₂O", "free_energy_at_25_C_kJ_per_mol": {"ωB97M-V": 34.4, "PBE0-D3(BJ)": 29.6, "r²SCAN-D4": 22.5, "LC-ωPBE-D3(BJ)": 31.3, "CCSD(T)": 42.7, "ωB97M-V in C-PCM": 32.6}, "energy_without_thermal_terms_by_ωB97M-V_kJ_per_mol": -51.3, "centre": "Si2", "centre's_charge": 1.39, "centre's_neighbours": [{"atoms": "Si2–Si5", "group": "SiH₃, which leaves", "length_ang": 2.364, "bond_order": 0.87, "charge": 0.27}, {"atoms": "Si2–N1", "group": "NH₂", "length_ang": 1.753, "bond_order": 0.75, "charge": -1.01, "hydrogen_bonds_accepted": 1, "angle_from_the_leaving_atom": 118}, {"atoms": "Si2–N3", "group": "NH₂", "length_ang": 1.727, "bond_order": 0.81, "charge": -1.04, "hydrogen_bonds_accepted": 0, "angle_from_the_leaving_atom": 121}, {"atoms": "Si2–N4", "group": "NH₃", "length_ang": 2.121, "bond_order": 0.35, "charge": -0.77, "hydrogen_bonds_accepted": 0, "angle_from_the_leaving_atom": 88}, {"atoms": "Si2–O8", "group": "OH", "length_ang": 1.773, "bond_order": 0.55, "charge": -0.85, "hydrogen_bonds_accepted": 1, "angle_from_the_leaving_atom": 93}]}, {"point": "saddle 6", "what": "Between the two ends of its descents, H24 moves from O9 to N4.", "unstable_mode_per_cm": "593i", "that_mode_mostly_changes": ["N4–H24", "O9–H24"], "free_energy_at_25_C_kJ_per_mol": {"ωB97M-V": 41.8, "PBE0-D3(BJ)": 31.6, "r²SCAN-D4": 20.1, "LC-ωPBE-D3(BJ)": 40.0, "CCSD(T)": 53.9, "ωB97M-V in C-PCM": 40.0}, "energy_without_thermal_terms_by_ωB97M-V_kJ_per_mol": -46.7, "centre": "Si2", "centre's_charge": 1.44, "centre's_neighbours": [{"atoms": "Si2–Si5", "group": "SiH₃, which leaves", "length_ang": 2.423, "bond_order": 0.8, "charge": 0.19}, {"atoms": "Si2–N1", "group": "NH₂", "length_ang": 1.726, "bond_order": 0.85, "charge": -1.03, "hydrogen_bonds_accepted": 0, "angle_from_the_leaving_atom": 95}, {"atoms": "Si2–N3", "group": "NH₃", "length_ang": 2.082, "bond_order": 0.36, "charge": -0.78, "hydrogen_bonds_accepted": 0, "angle_from_the_leaving_atom": 178}, {"atoms": "Si2–N4", "group": "NH₂", "length_ang": 1.817, "bond_order": 0.63, "charge": -0.93, "hydrogen_bonds_accepted": 1, "angle_from_the_leaving_atom": 97}, {"atoms": "Si2–O8", "group": "OH", "length_ang": 1.681, "bond_order": 0.71, "charge": -0.95, "hydrogen_bonds_accepted": 0, "angle_from_the_leaving_atom": 91}], "other_changing_bonds": [{"atoms": "N4–H24", "length_ang": 1.401, "bond_order": 0.34}, {"atoms": "O9–H24", "length_ang": 1.14, "bond_order": 0.51}]}, {"point": "intermediate 5", "what": "an adduct", "molecules": "Si₂H₁₂N₃O⁺ + 2 F⁻ + 2 H₂O", "free_energy_at_25_C_kJ_per_mol": {"ωB97M-V": -6.1, "PBE0-D3(BJ)": -6.5, "r²SCAN-D4": -20.2, "LC-ωPBE-D3(BJ)": -8.7, "CCSD(T)": 3.6, "ωB97M-V in C-PCM": 1.9}, "energy_without_thermal_terms_by_ωB97M-V_kJ_per_mol": -112.1, "centre": "Si2", "centre's_charge": 1.41, "centre's_neighbours": [{"atoms": "Si2–Si5", "group": "SiH₃, which leaves", "length_ang": 2.368, "bond_order": 0.87, "charge": 0.26}, {"atoms": "Si2–N1", "group": "NH₂", "length_ang": 1.717, "bond_order": 0.84, "charge": -1.03, "hydrogen_bonds_accepted": 0, "angle_from_the_leaving_atom": 120}, {"atoms": "Si2–N3", "group": "NH₃", "length_ang": 1.965, "bond_order": 0.46, "charge": -0.78, "hydrogen_bonds_accepted": 0, "angle_from_the_leaving_atom": 92}, {"atoms": "Si2–N4", "group": "NH₃", "length_ang": 2.047, "bond_order": 0.4, "charge": -0.77, "hydrogen_bonds_accepted": 0, "angle_from_the_leaving_atom": 89}, {"atoms": "Si2–O8", "group": "OH", "length_ang": 1.664, "bond_order": 0.72, "charge": -0.93, "hydrogen_bonds_accepted": 1, "angle_from_the_leaving_atom": 120}]}, {"point": "saddle 7", "what": "Between the two ends of its descents, Si2–F7 forms.", "unstable_mode_per_cm": "107i", "that_mode_mostly_changes": ["Si2–F7"], "free_energy_at_25_C_kJ_per_mol": {"ωB97M-V": 27.4, "PBE0-D3(BJ)": 34.5, "r²SCAN-D4": 19.4, "LC-ωPBE-D3(BJ)": 32.0, "CCSD(T)": 42.4, "ωB97M-V in C-PCM": 34.4}, "energy_without_thermal_terms_by_ωB97M-V_kJ_per_mol": -76.2, "centre": "Si2", "centre's_charge": 1.41, "centre's_neighbours": [{"atoms": "Si2–Si5", "group": "SiH₃, which leaves", "length_ang": 2.373, "bond_order": 0.87, "charge": 0.29}, {"atoms": "Si2–N1", "group": "NH₂", "length_ang": 1.757, "bond_order": 0.75, "charge": -1.07, "hydrogen_bonds_accepted": 0, "angle_from_the_leaving_atom": 103}, {"atoms": "Si2–N3", "group": "NH₃", "length_ang": 2.026, "bond_order": 0.41, "charge": -0.76, "hydrogen_bonds_accepted": 0, "angle_from_the_leaving_atom": 89}, {"atoms": "Si2–N4", "group": "NH₃", "length_ang": 2.002, "bond_order": 0.44, "charge": -0.77, "hydrogen_bonds_accepted": 0, "angle_from_the_leaving_atom": 90}, {"atoms": "Si2–F7", "group": "F", "length_ang": 2.355, "bond_order": 0.16, "charge": -0.67, "hydrogen_bonds_accepted": 2, "angle_from_the_leaving_atom": 72}, {"atoms": "Si2–O8", "group": "OH", "length_ang": 1.685, "bond_order": 0.7, "charge": -0.96, "hydrogen_bonds_accepted": 0, "angle_from_the_leaving_atom": 155}]}, {"point": "intermediate 6", "what": "an adduct", "molecules": "Si₂H₁₂N₃OF + F⁻ + 2 H₂O", "free_energy_at_25_C_kJ_per_mol": {"ωB97M-V": -20.2, "PBE0-D3(BJ)": -16.4, "r²SCAN-D4": -29.8, "LC-ωPBE-D3(BJ)": -15.9, "CCSD(T)": -12.1, "ωB97M-V in C-PCM": -11.3}, "energy_without_thermal_terms_by_ωB97M-V_kJ_per_mol": -119.5, "centre": "Si2", "centre's_charge": 1.5, "centre's_neighbours": [{"atoms": "Si2–Si5", "group": "SiH₃, which leaves", "length_ang": 2.422, "bond_order": 0.79, "charge": 0.18}, {"atoms": "Si2–N1", "group": "NH₂", "length_ang": 1.829, "bond_order": 0.63, "charge": -1.01, "hydrogen_bonds_accepted": 1, "angle_from_the_leaving_atom": 99}, {"atoms": "Si2–N3", "group": "NH₃", "length_ang": 1.997, "bond_order": 0.42, "charge": -0.76, "hydrogen_bonds_accepted": 0, "angle_from_the_leaving_atom": 173}, {"atoms": "Si2–N4", "group": "NH₃", "length_ang": 2.01, "bond_order": 0.43, "charge": -0.77, "hydrogen_bonds_accepted": 0, "angle_from_the_leaving_atom": 91}, {"atoms": "Si2–F7", "group": "F", "length_ang": 1.756, "bond_order": 0.45, "charge": -0.66, "hydrogen_bonds_accepted": 0, "angle_from_the_leaving_atom": 89}, {"atoms": "Si2–O8", "group": "OH", "length_ang": 1.755, "bond_order": 0.58, "charge": -0.96, "hydrogen_bonds_accepted": 0, "angle_from_the_leaving_atom": 93}], "imaginary_modes_counted_as_real_per_cm": ["18i"]}, {"point": "saddle 8", "what": "Between the two ends of its descents, Si2–Si5 breaks.", "unstable_mode_per_cm": "142i", "that_mode_mostly_changes": ["Si2–Si5"], "free_energy_at_25_C_kJ_per_mol": {"ωB97M-V": 20.7, "PBE0-D3(BJ)": 28.2, "r²SCAN-D4": 14.0, "LC-ωPBE-D3(BJ)": 38.0, "CCSD(T)": 34.0, "ωB97M-V in C-PCM": 29.0}, "energy_without_thermal_terms_by_ωB97M-V_kJ_per_mol": -84.9, "centre": "Si2", "centre's_charge": 1.75, "centre's_neighbours": [{"atoms": "Si2–Si5", "group": "SiH₃, which leaves", "length_ang": 3.146, "bond_order": 0.23, "charge": -0.27}, {"atoms": "Si2–N1", "group": "NH₂", "length_ang": 1.74, "bond_order": 0.8, "charge": -1.02, "hydrogen_bonds_accepted": 0, "angle_from_the_leaving_atom": 79}, {"atoms": "Si2–N3", "group": "NH₃", "length_ang": 1.913, "bond_order": 0.5, "charge": -0.76, "hydrogen_bonds_accepted": 0, "angle_from_the_leaving_atom": 83}, {"atoms": "Si2–N4", "group": "NH₃", "length_ang": 1.95, "bond_order": 0.46, "charge": -0.77, "hydrogen_bonds_accepted": 0, "angle_from_the_leaving_atom": 82}, {"atoms": "Si2–F7", "group": "F", "length_ang": 1.691, "bond_order": 0.52, "charge": -0.64, "hydrogen_bonds_accepted": 0, "angle_from_the_leaving_atom": 85}, {"atoms": "Si2–O8", "group": "OH", "length_ang": 1.7, "bond_order": 0.64, "charge": -0.91, "hydrogen_bonds_accepted": 1, "angle_from_the_leaving_atom": 173}]}, {"point": "intermediate 7", "what": "an intermediate with the bond broken and a new group on the centre", "molecules": "SiH₉N₃OF⁺ + SiH₃⁻ + F⁻ + 2 H₂O", "free_energy_at_25_C_kJ_per_mol": {"ωB97M-V": -30.9, "PBE0-D3(BJ)": -25.3, "r²SCAN-D4": -39.4, "LC-ωPBE-D3(BJ)": -12.8, "CCSD(T)": -21.3, "ωB97M-V in C-PCM": -27.5}, "energy_without_thermal_terms_by_ωB97M-V_kJ_per_mol": -123.9, "centre": "Si2", "centre's_charge": 1.83, "centre's_neighbours": [{"atoms": "Si2–Si5", "group": "SiH₃, which leaves", "length_ang": 4.733, "bond_order": 0, "charge": -0.32}, {"atoms": "Si2–N1", "group": "NH₃", "length_ang": 1.941, "bond_order": 0.48, "charge": -0.77, "hydrogen_bonds_accepted": 0, "angle_from_the_leaving_atom": 45}, {"atoms": "Si2–N3", "group": "NH₂", "length_ang": 1.702, "bond_order": 0.85, "charge": -1.04, "hydrogen_bonds_accepted": 0, "angle_from_the_leaving_atom": 47}, {"atoms": "Si2–N4", "group": "NH₃", "length_ang": 1.964, "bond_order": 0.44, "charge": -0.76, "hydrogen_bonds_accepted": 0, "angle_from_the_leaving_atom": 138}, {"atoms": "Si2–F7", "group": "F", "length_ang": 1.652, "bond_order": 0.56, "charge": -0.61, "hydrogen_bonds_accepted": 0, "angle_from_the_leaving_atom": 114}, {"atoms": "Si2–O8", "group": "OH", "length_ang": 1.647, "bond_order": 0.76, "charge": -0.96, "hydrogen_bonds_accepted": 0, "angle_from_the_leaving_atom": 113}]}, {"point": "saddle 9", "what": "Between the two ends of its descents, H23 moves from O9 to Si5.", "unstable_mode_per_cm": "1390i", "that_mode_mostly_changes": ["O9–H23", "Si5–H23"], "free_energy_at_25_C_kJ_per_mol": {"ωB97M-V": -6.3, "PBE0-D3(BJ)": -3.8, "r²SCAN-D4": -28.5, "LC-ωPBE-D3(BJ)": 7.0, "CCSD(T)": 6.7, "ωB97M-V in C-PCM": -3.9}, "energy_without_thermal_terms_by_ωB97M-V_kJ_per_mol": -87.2, "centre": "Si2", "centre's_charge": 1.84, "centre's_neighbours": [{"atoms": "Si2–Si5", "group": "SiH₃, which leaves", "length_ang": 4.679, "bond_order": 0, "charge": 0.05}, {"atoms": "Si2–N1", "group": "NH₃", "length_ang": 1.924, "bond_order": 0.49, "charge": -0.79, "hydrogen_bonds_accepted": 0, "angle_from_the_leaving_atom": 83}, {"atoms": "Si2–N3", "group": "NH₂", "length_ang": 1.705, "bond_order": 0.84, "charge": -1.04, "hydrogen_bonds_accepted": 0, "angle_from_the_leaving_atom": 44}, {"atoms": "Si2–N4", "group": "NH₃", "length_ang": 1.969, "bond_order": 0.43, "charge": -0.76, "hydrogen_bonds_accepted": 0, "angle_from_the_leaving_atom": 101}, {"atoms": "Si2–F7", "group": "F", "length_ang": 1.654, "bond_order": 0.56, "charge": -0.62, "hydrogen_bonds_accepted": 0, "angle_from_the_leaving_atom": 160}, {"atoms": "Si2–O8", "group": "OH", "length_ang": 1.645, "bond_order": 0.76, "charge": -0.97, "hydrogen_bonds_accepted": 0, "angle_from_the_leaving_atom": 85}], "other_changing_bonds": [{"atoms": "Si5–H23", "length_ang": 1.79, "bond_order": 0.62}, {"atoms": "O9–H23", "length_ang": 1.305, "bond_order": 0.34}]}, "the products' complex"]}, "net_reaction": {"about": "That bond's reaction with the neutral reagent, between separate molecules in the continuum with no explicit water, each at 1 mol/L but for water, which is pure. Against eight measured equilibria, ωB97M-V's net reactions are 28 kJ/mol (109%) too favourable for the four in which HF replaces a borate's OH, and 6 (47%) off on average for the rest. Against the NBS tables (Wagman et al., J. Phys. Chem. Ref. Data 11, Suppl. 2, 1982), ωB97M-V in SMD hydrates a lone HF 14 kJ/mol (43%) too weakly, and a water 4 kJ/mol (16%) too strongly, which by itself makes the side with HF too high.", "smiles": "F + N[Si](N)(N)[SiH3] >> N[Si](N)(N)F + [SiH4]", "free_energy_at_25_C_kJ_per_mol": {"ωB97M-V": -174.0, "PBE0-D3(BJ)": -150.6, "r²SCAN-D4": -168.6, "LC-ωPBE-D3(BJ)": -159.7, "CCSD(T)": -167.4, "ωB97M-V in C-PCM": -174.7}, "energy_without_thermal_terms_by_ωB97M-V_kJ_per_mol": -168.0}, "other_saddles_or_held_points": {"about": "These are the structures' own B3LYP-D4 energies, with no thermal terms, above the reactants' complex. None is on the paths above.", "list": [{"between": ["an adduct", "an adduct"], "is_a_saddle": true, "energy_kJ_per_mol": -12.0, "changing_bonds_ang": ["O–H 1.20", "O–H 1.23"]}, {"between": ["intermediate 6", "an adduct"], "is_a_saddle": true, "energy_kJ_per_mol": -9.0, "changing_bonds_ang": ["N–H 1.26", "O–H 1.25"]}, {"between": ["intermediate 1", "an adduct"], "is_a_saddle": true, "energy_kJ_per_mol": 7.8, "changing_bonds_ang": ["N–H 1.21", "O–H 1.32"]}, {"between": ["the products' complex", "an intermediate with the bond broken and a new group on the centre"], "is_a_saddle": true, "energy_kJ_per_mol": 17.9, "changing_bonds_ang": ["N–H 1.29", "Si–H 1.91"]}, {"between": ["an intermediate with the bond broken and a new group on the centre", "an adduct"], "is_a_saddle": true, "energy_kJ_per_mol": 26.9, "changing_bonds_ang": ["Si–Si 3.22"]}, {"between": ["the reactants' complex", "an adduct"], "is_a_saddle": true, "energy_kJ_per_mol": 35.0, "changing_bonds_ang": ["Si–O 2.28"]}, {"between": ["an adduct", "a side reaction's product"], "is_a_saddle": true, "energy_kJ_per_mol": 38.0, "changing_bonds_ang": ["Si–N 2.15", "F–H 1.19", "O–H 1.22", "O–H 1.20", "O–H 1.16"]}, {"between": ["intermediate 6", "an adduct"], "is_a_saddle": true, "energy_kJ_per_mol": 53.8, "changing_bonds_ang": ["Si–O 2.70"]}]}, "starts_in_the_search": 9042, "series": ["Si–SiH₃, with H or NH₂ on the centre, in which what changes is the number of NH₂ groups on the centre", "Si(NH₂)₃–SiH₃ with each etchant"], "structures_ang": {"the separate cluster": ["N -1.488 -0.746 0.813", "Si -0.305 0.210 0.003", "N 0.025 1.766 0.665", "N -0.851 0.567 -1.597", "Si 1.698 -1.021 0.151", "H -2.474 -0.488 0.800", "H -1.377 -1.754 0.900", "H -0.626 2.532 0.494", "H 0.435 1.847 1.593", "H -1.258 -0.184 -2.152", "H -0.305 1.189 -2.191", "H 2.717 -0.473 -0.790", "H 1.503 -2.456 -0.203", "H 2.305 -0.989 1.514"], "the reactants' complex": ["N 2.654 0.037 0.885", "Si 1.369 0.241 -0.202", "N 0.700 -1.298 -0.569", "N -0.057 1.094 0.565", "Si 2.044 1.595 -1.998", "F -2.282 1.028 -0.863", "F -1.029 -0.063 2.743", "O -0.174 -2.424 1.988", "O -1.913 -1.179 -2.136", "O -3.336 0.079 1.413", "H 3.379 0.740 1.005", "H 2.587 -0.584 1.689", "H -0.178 -1.327 -1.105", "H 1.351 -1.982 -0.957", "H -0.380 0.632 1.471", "H 0.165 2.069 0.798", "H 2.656 2.869 -1.534", "H 0.866 1.918 -2.847", "H 3.039 0.863 -2.825", "H -0.920 1.117 -0.060", "H 0.151 -2.155 1.100", "H -0.527 -1.570 2.353", "H -2.102 -0.321 -1.655", "H -2.541 -1.817 -1.766", "H -3.011 0.434 0.550", "H -2.514 0.003 1.958"], "saddle 1": ["N -0.371 -1.600 -1.678", "Si -0.468 -0.580 -0.245", "N 1.236 -0.986 0.369", "N -0.727 0.933 -0.973", "Si -2.039 -1.343 1.302", "F -0.187 0.786 1.636", "F 2.927 0.609 -0.853", "O 1.930 -0.480 -3.069", "O 1.938 2.323 0.949", "O -1.992 2.624 2.024", "H -0.177 -2.590 -1.520", "H -1.174 -1.542 -2.306", "H 1.499 -1.964 0.207", "H 1.316 -0.795 1.372", "H -0.758 1.795 -0.439", "H -0.518 1.078 -1.957", "H -2.981 -0.266 1.704", "H -1.383 -1.879 2.526", "H -2.865 -2.453 0.741", "H 1.966 -0.376 -0.122", "H 1.131 -0.906 -2.673", "H 2.357 -0.029 -2.299", "H 1.149 1.807 1.237", "H 2.349 1.754 0.252", "H -1.315 1.907 1.880", "H -2.843 2.171 1.934"], "intermediate 1": ["N -1.967 -0.638 1.364", "Si -0.578 0.411 1.178", "N -0.342 1.346 -0.280", "N 0.352 -1.119 0.199", "Si 1.112 0.483 2.820", "F -0.589 -0.853 -2.413", "F -1.377 1.728 1.986", "O 2.435 1.391 -0.935", "O 1.875 -0.438 -3.012", "O -3.010 -0.842 -1.352", "H -2.667 -0.338 2.040", "H 1.910 -0.051 -3.898", "H 1.501 1.494 -0.619", "H -0.816 2.247 -0.309", "H 1.349 -0.926 0.068", "H 0.292 -2.017 0.686", "H 1.792 1.812 2.846", "H 2.191 -0.538 2.666", "H 0.539 0.283 4.184", "H -0.469 0.859 -1.170", "H -2.132 -0.853 -1.815", "H 2.336 0.769 -1.690", "H 0.900 -0.598 -2.830", "H -0.042 -1.236 -0.756", "H -2.760 -0.733 -0.404", "H -1.832 -1.644 1.445"], "saddle 2": ["N 0.778 0.797 1.169", "Si 0.080 -0.427 -0.293", "N -1.376 -0.614 0.726", "N -0.433 0.938 -1.343", "Si 2.302 -0.861 -0.966", "F 1.003 -1.936 1.243", "F -0.443 -1.736 -1.355", "O 0.001 -4.066 0.222", "O -0.581 3.368 -0.140", "O -2.625 1.834 1.200", "H 1.215 0.204 1.880", "H 1.484 1.461 0.842", "H -2.019 -1.311 0.347", "H -1.155 -0.928 1.672", "H -1.417 0.857 -1.611", "H 0.092 0.984 -2.218", "H 2.674 -0.166 -2.249", "H 2.570 -2.302 -1.240", "H 3.352 -0.414 0.001", "H 0.042 1.346 1.622", "H 0.426 -3.289 0.691", "H -0.356 -3.627 -0.568", "H -0.932 3.989 -0.795", "H -0.471 2.489 -0.638", "H -2.209 0.941 1.008", "H -2.000 2.469 0.793"], "intermediate 2": ["N 1.056 0.144 1.667", "Si 0.583 -0.833 0.181", "N -1.315 -0.804 0.867", "N 0.344 0.720 -0.801", "Si 2.814 -1.249 -0.665", "F 0.615 -2.346 1.067", "F -0.150 -1.719 -1.183", "O -0.752 2.188 2.104", "O -2.057 1.774 -0.621", "O -2.430 -0.578 -2.301", "H 1.222 -0.445 2.485", "H 1.923 0.667 1.526", "H -1.827 -1.627 0.545", "H -1.329 -0.826 1.889", "H 0.506 0.561 -1.797", "H 1.008 1.445 -0.523", "H 2.925 -1.528 -2.141", "H 3.594 -2.381 -0.051", "H 3.743 -0.075 -0.486", "H -1.623 -1.023 -1.967", "H -1.276 2.194 1.282", "H -0.094 1.431 1.970", "H -2.093 2.613 -1.103", "H -1.078 1.420 -0.729", "H -1.856 0.016 0.582", "H -2.451 0.262 -1.797"], "saddle 3": ["N 0.212 -0.422 -1.250", "Si -0.467 1.034 -0.139", "N -1.827 0.126 0.552", "N 0.840 0.677 1.030", "Si 1.820 2.722 -1.591", "F -0.739 2.570 0.537", "F -1.284 1.527 -1.532", "O -2.312 -2.422 -0.324", "O 0.372 -1.484 2.635", "O 0.317 -3.080 0.350", "H 1.054 -0.101 -1.739", "H -0.468 -0.688 -1.967", "H -2.726 0.582 0.388", "H -1.747 -0.014 1.560", "H 1.047 1.477 1.629", "H 1.728 0.414 0.603", "H 2.635 3.409 -0.491", "H 2.981 2.590 -2.589", "H 1.236 4.001 -2.199", "H 0.441 -1.276 -0.719", "H -2.420 -2.379 -1.286", "H -0.627 -2.974 0.090", "H 0.379 -2.595 1.205", "H 0.545 -0.654 2.080", "H -2.141 -1.465 -0.038", "H 1.151 -1.575 3.204"], "intermediate 3": ["N 0.008 0.981 -1.341", "Si -1.672 0.878 -1.034", "N -2.526 -0.563 -0.542", "N -1.311 1.274 0.876", "Si 3.121 1.007 0.823", "F -2.540 2.288 -1.043", "F -2.034 0.612 -2.676", "O 0.449 -0.853 1.965", "O 2.144 -1.855 -0.956", "O -0.498 -2.447 -0.147", "H 0.717 0.914 -0.613", "H 0.375 0.686 -2.241", "H -3.168 -0.960 -1.227", "H -2.954 -0.604 0.381", "H -0.740 0.543 1.340", "H -2.171 1.379 1.422", "H 4.155 1.073 1.943", "H 4.066 1.352 -0.326", "H 2.547 2.410 1.012", "H -0.881 -3.326 -0.011", "H 1.258 -0.439 1.571", "H 0.158 -1.507 1.291", "H 1.218 -2.086 -0.729", "H -0.799 2.156 0.980", "H -1.265 -1.833 -0.339", "H 2.342 -1.079 -0.380"], "saddle 4": ["N -0.279 -0.111 1.331", "Si -0.616 1.577 1.084", "N -0.861 1.213 -0.840", "N -2.165 2.309 1.116", "Si 3.280 -0.836 0.369", "F -0.352 1.954 2.728", "F 0.674 2.516 0.631", "O 1.118 -0.555 -1.829", "O -2.480 -1.649 0.317", "O -0.916 -2.259 -1.937", "H 0.240 -0.612 0.612", "H 0.086 -0.371 2.245", "H -0.078 0.660 -1.259", "H -1.715 0.676 -1.023", "H -2.821 2.321 0.343", "H -2.567 2.671 1.975", "H 2.937 -1.750 1.524", "H 3.626 0.445 1.094", "H 4.651 -1.342 -0.017", "H -0.115 -1.649 -1.916", "H 1.592 -0.428 -2.665", "H 2.048 -0.690 -0.936", "H -1.979 -1.906 -0.491", "H -1.819 -1.109 0.815", "H -0.938 2.080 -1.378", "H -0.550 -3.155 -1.894"], "the products' complex": ["N 1.267 -0.011 0.401", "Si 0.091 -1.239 0.821", "N -0.681 -2.290 -0.305", "N -1.354 0.082 0.562", "Si 0.330 -0.842 -3.340", "F -1.074 2.425 2.010", "F 1.339 -2.393 1.124", "O -0.404 -1.262 2.439", "O 1.403 1.786 2.620", "O -0.448 3.500 -0.256", "H 0.985 0.721 -0.248", "H 2.183 -0.359 0.121", "H -1.488 -2.044 -0.869", "H 1.492 1.110 1.902", "H -2.263 -0.323 0.802", "H -1.428 0.404 -0.407", "H 1.570 -1.295 -2.670", "H 0.683 -0.247 -4.656", "H -0.577 -1.992 -3.568", "H -0.234 -3.143 -0.625", "H 0.290 2.965 -0.581", "H 0.129 -1.858 2.983", "H -0.352 0.188 -2.521", "H -1.243 0.935 1.154", "H 0.469 2.092 2.481", "H -0.686 3.091 0.627"], "saddle 5": ["N 1.755 1.766 -0.995", "Si 0.777 0.636 -0.161", "N -0.839 1.578 -0.338", "N 0.799 0.528 1.559", "Si 0.301 -1.428 -1.152", "F 2.963 -1.183 2.397", "F -2.989 0.306 0.527", "O 3.000 -0.513 0.030", "O -4.043 -0.800 -1.562", "O -1.549 -1.016 2.291", "H 2.713 1.533 -1.239", "H 1.354 2.457 -1.625", "H -1.044 1.812 -1.317", "H -1.692 1.054 0.027", "H 1.553 -0.021 1.996", "H 0.657 1.396 2.077", "H 0.461 -2.540 -0.179", "H 1.227 -1.672 -2.291", "H -1.087 -1.490 -1.688", "H -0.811 2.475 0.163", "H 3.048 -0.865 0.999", "H 3.261 -1.246 -0.545", "H -3.628 -0.384 -0.753", "H -3.312 -1.266 -1.995", "H -2.171 -0.575 1.657", "H -0.703 -0.540 2.116"], "intermediate 4": ["N 1.121 0.791 -0.868", "Si 0.461 -0.064 0.513", "N -1.145 0.262 1.059", "N 0.999 1.661 1.626", "Si 1.960 -1.314 1.848", "F -0.588 -3.563 0.577", "F -2.940 1.035 -2.429", "O -0.009 -1.485 -0.437", "O -1.668 -1.122 -2.528", "O -0.914 2.579 -1.882", "H 1.377 0.211 -1.666", "H 1.837 1.502 -0.731", "H -1.885 -0.417 0.908", "H -0.238 1.952 -1.529", "H 2.000 1.871 1.581", "H 0.509 2.493 1.281", "H 3.020 -0.468 2.476", "H 2.673 -2.370 1.073", "H 1.278 -2.013 2.978", "H -1.403 0.959 1.750", "H -0.340 -2.648 0.137", "H -0.637 -1.327 -1.196", "H -2.216 -0.263 -2.489", "H -2.313 -1.842 -2.583", "H 0.764 1.577 2.620", "H -1.703 2.004 -2.087"], "saddle 6": ["N -1.345 1.439 1.609", "Si -0.452 0.035 1.149", "N -1.360 0.269 -0.710", "N 1.104 0.176 0.221", "Si 0.536 -0.297 3.336", "F -0.989 -2.550 -1.285", "F 1.338 -0.227 -3.544", "O -1.023 -1.547 1.143", "O 1.298 -1.632 -1.551", "O 0.448 1.935 -2.433", "H -1.257 1.850 2.534", "H -1.937 2.000 1.000", "H -1.308 -0.612 -1.240", "H -2.354 0.487 -0.616", "H 1.150 1.024 -0.353", "H 1.937 0.183 0.812", "H 1.150 0.910 3.986", "H -0.421 -0.816 4.368", "H 1.647 -1.306 3.324", "H -0.932 1.000 -1.298", "H 1.320 -1.069 -2.436", "H -1.110 -1.987 0.255", "H 0.375 -2.086 -1.503", "H 1.252 -0.845 -0.727", "H 0.792 1.128 -2.916", "H 0.140 2.538 -3.125"], "intermediate 5": ["N -0.803 -2.308 -1.053", "Si -0.238 -0.906 -0.239", "N 0.067 0.031 -1.939", "N -0.604 -1.813 1.559", "Si 2.044 -0.748 0.372", "F -0.779 0.899 2.563", "F 0.801 2.571 -1.236", "O -1.315 0.282 0.208", "O 0.975 2.601 1.423", "O -1.806 2.709 -1.080", "H -0.994 -3.188 -0.582", "H -0.718 -2.430 -2.058", "H 0.749 -0.422 -2.555", "H 0.407 1.003 -1.736", "H 0.019 -2.586 1.814", "H -0.534 -1.083 2.284", "H 2.826 0.231 -0.430", "H 2.244 -0.424 1.811", "H 2.680 -2.083 0.156", "H -0.798 0.129 -2.482", "H 0.880 2.538 0.438", "H -1.203 0.571 1.177", "H 0.326 1.967 1.815", "H -1.562 -2.178 1.605", "H -0.823 2.803 -1.201", "H -1.843 1.836 -0.634"], "saddle 7": ["N -1.667 0.303 -1.930", "Si -0.557 0.076 -0.587", "N -1.306 -1.680 0.092", "N 0.458 1.783 -0.840", "Si 1.233 -1.124 -1.580", "F -0.742 3.227 1.188", "F 1.134 -0.186 1.032", "O -1.414 0.751 0.697", "O 1.227 2.034 2.493", "O 0.634 -2.298 2.391", "H -1.597 -0.323 -2.730", "H -2.649 0.451 -1.702", "H -1.344 -2.409 -0.626", "H -0.765 -2.056 0.883", "H 0.048 2.555 -0.280", "H 0.465 2.061 -1.824", "H 2.517 -0.365 -1.635", "H 1.525 -2.416 -0.893", "H 0.961 -1.513 -3.006", "H -2.265 -1.541 0.424", "H 0.500 2.554 2.062", "H -1.210 1.695 0.927", "H 1.225 1.186 1.984", "H 1.429 1.690 -0.535", "H 1.255 -2.983 2.101", "H 0.908 -1.473 1.892"], "intermediate 6": ["N -0.327 0.961 1.599", "Si -0.476 1.116 -0.217", "N -1.554 -0.565 -0.215", "N 1.156 -0.047 -0.375", "Si 0.857 3.115 -0.520", "F 0.293 -2.664 0.102", "F -0.582 0.954 -1.962", "O -1.978 2.020 -0.133", "O 0.667 -4.502 -1.663", "O 0.044 -1.623 2.564", "H 0.512 1.417 1.964", "H -1.108 1.420 2.073", "H -1.001 -1.438 -0.145", "H -2.202 -0.561 0.576", "H 1.581 0.056 -1.299", "H 0.968 -1.059 -0.232", "H 2.322 2.945 -0.832", "H 0.370 3.994 -1.638", "H 0.869 4.037 0.668", "H -2.122 -0.628 -1.063", "H 0.543 -3.794 -0.966", "H -2.327 2.222 -1.011", "H 1.581 -4.801 -1.554", "H 1.870 0.218 0.309", "H -0.118 -0.680 2.254", "H 0.162 -2.112 1.716"], "saddle 8": ["N 0.972 -0.285 2.311", "Si 0.725 0.544 0.802", "N -0.105 1.375 -0.707", "N 0.532 -1.175 -0.100", "Si -2.246 -0.039 1.654", "F 0.003 -0.504 -2.734", "F 0.489 2.026 1.580", "O 2.267 0.832 0.146", "O 2.584 0.181 -2.605", "O -2.480 -0.875 -1.863", "H 0.744 0.213 3.168", "H 2.583 0.427 -1.655", "H 0.363 2.264 -0.913", "H -1.083 1.580 -0.488", "H 1.362 -1.754 0.063", "H -0.277 -1.695 0.251", "H -2.227 0.796 2.925", "H -2.192 -1.418 2.303", "H -3.758 0.004 1.416", "H -0.095 0.802 -1.577", "H -2.375 -0.563 -0.943", "H 2.986 0.489 0.694", "H 1.649 -0.096 -2.762", "H 0.410 -1.095 -1.129", "H -1.576 -0.764 -2.253", "H 0.745 -1.271 2.416"], "intermediate 7": ["N -1.268 0.004 0.284", "Si -0.692 0.235 -1.555", "N 0.277 -1.162 -1.480", "N -0.255 0.448 -3.458", "Si 0.536 -2.619 2.016", "F -1.002 2.688 0.930", "F -2.268 0.091 -2.027", "O -0.220 1.796 -1.323", "O 2.253 0.312 1.270", "O 0.939 2.408 2.568", "H -1.381 0.928 0.743", "H -2.161 -0.493 0.352", "H 0.509 -1.626 -0.600", "H 1.787 1.033 1.754", "H -0.494 -0.373 -4.023", "H -0.763 1.240 -3.862", "H 0.983 -2.835 3.459", "H 1.163 -3.887 1.439", "H -0.880 -3.174 2.172", "H 0.860 -1.490 -2.245", "H 0.567 2.107 3.410", "H -0.473 2.222 -0.449", "H 1.686 -0.486 1.412", "H 0.741 0.635 -3.611", "H -0.595 -0.538 0.862", "H 0.149 2.537 1.960"], "saddle 9": ["N -1.430 1.041 0.441", "Si -0.930 0.395 -1.301", "N -1.009 -1.227 -0.780", "N -0.549 -0.220 -3.132", "Si 1.816 -2.460 1.191", "F 0.344 3.265 0.234", "F -2.293 1.093 -1.924", "O 0.401 1.356 -1.393", "O 0.158 -0.158 2.424", "O 1.496 2.221 2.359", "H -1.198 2.043 0.523", "H -2.428 0.929 0.637", "H -1.053 -1.483 0.202", "H -0.193 -0.481 3.269", "H 0.357 -0.695 -3.203", "H -1.255 -0.865 -3.501", "H 1.019 -3.634 0.668", "H 2.867 -3.161 2.024", "H 2.615 -2.070 -0.032", "H -0.742 -2.019 -1.357", "H 1.028 1.350 2.439", "H 0.445 2.136 -0.744", "H 0.866 -1.147 1.950", "H -0.510 0.575 -3.778", "H -0.901 0.567 1.217", "H 1.077 2.647 1.565"]}, "run_times": ["search by a learned potential (OrbMol-v2) plus a model of solvation (26 atoms): 708 s on 32 vCPUs (Intel Xeon).", "convergence of saddles, with the descents to their ends, by B3LYP-D4 in C-PCM water, in PySCF, 20 runs (26 atoms): 113 to 723 s each on 8 vCPUs (AMD EPYC, Intel Xeon).", "relaxation of the lowest candidates by B3LYP-D4 in C-PCM water, in PySCF, 11 runs (26 atoms): 91 to 640 s each on 8 vCPUs (AMD EPYC, Intel Xeon).", "vibrations by B3LYP-D4 in C-PCM water, in PySCF, 19 runs (26 atoms): 553 to 1,143 s each on 16 vCPUs (AMD EPYC, Intel Xeon).", "def2-TZVPD single points in PySCF, in four functionals in SMD water, and in ωB97M-V also in C-PCM and a vacuum, 26 runs (2 to 26 atoms): 11 to 877 s each on 4 vCPUs (AMD EPYC, Intel Xeon).", "search by a learned potential (OrbMol-v2) plus a model of solvation, 3 runs (11 to 14 atoms): 30 to 333 s each on 16 vCPUs (AMD EPYC).", "relaxation of the lowest candidates by B3LYP-D4 in C-PCM water, in PySCF, 5 runs (2 to 14 atoms): 12 to 105 s each on 4 vCPUs (AMD EPYC).", "vibrations by B3LYP-D4 in C-PCM water, in PySCF, 5 runs (2 to 14 atoms): 7 to 216 s each on 4 vCPUs (AMD EPYC).", "search by a learned potential (OrbMol-v2) plus a model of solvation, 2 runs (2 to 5 atoms): 11 to 16 s each on 4 vCPUs (AMD EPYC)."]}